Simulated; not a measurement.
{"formula": "Mn5Cr4O12", "space_group": "P-1", "property": "band gap and magnetic moments under pressure", "method": {"name": "r²SCAN+U (U = 1.7 eV on Mn and 1 eV on Cr), from cells of slightly less and more volume with the shape and atoms relaxed, at 0 K", "program": "dft", "known_error": "In our tests of r²SCAN on nine mostly stiff crystals without moments, the gap's dE/d ln V was on average 1.0 eV from the measured one and its dE/dP 7 meV per GPa, though a soft crystal's error per GPa can be many times that, and those tests say nothing of a magnet's slopes."}, "notes": ["The remaining notes are on the crystal's structure and ground state.", "In our tests on oxides, the gap in r²SCAN with a U missed measured ones by 0.5 eV on average, and was about as often too wide as too narrow.", "r²SCAN+U can choose the wrong magnetic order, or give one to a crystal that really has none."], "caution": "Some of these results are doubtful; see the notes after them.", "values": {"gap_slope_with_pressure_meV_per_GPa": 2.0, "gap_slope_with_log_volume_eV": -0.35, "least_direct_gap_slope_with_log_volume_eV": null, "log_moment_slope_with_log_volume": 0.22, "hydrostatic_bulk_modulus_GPa": 178}, "structure": {"cell": {"a": 6.07, "b": 8.381, "c": 10.346, "alpha": 112.94, "beta": 107.53, "gamma": 90.38}, "sites": [["Mn", "1a", 0, 0, 0], ["Mn", "1g", 0, 0.5, 0.5], ["Mn", "2i", 0.0862, 0.9564, 0.6618], ["Mn", "2i", 0.2523, 0.3742, 0.0059], ["Mn", "2i", 0.343, 0.3354, 0.6707], ["Mn", "2i", 0.4076, 0.2921, 0.329], ["Cr", "1d", 0.5, 0, 0], ["Cr", "1f", 0.5, 0, 0.5], ["Cr", "2i", 0.161, 0.6687, 0.3331], ["Cr", "2i", 0.1743, 0.6663, 0.8356], ["Cr", "2i", 0.3299, 0.8346, 0.167], ["O", "2i", 0.0214, 0.2776, 0.5247], ["O", "2i", 0.0274, 0.767, 0.9968], ["O", "2i", 0.127, 0.4303, 0.3378], ["O", "2i", 0.1452, 0.4254, 0.8255], ["O", "2i", 0.1936, 0.9049, 0.8417], ["O", "2i", 0.1927, 0.9066, 0.3327], ["O", "2i", 0.332, 0.5691, 0.6845], ["O", "2i", 0.3173, 0.0609, 0.142], ["O", "2i", 0.3379, 0.6084, 0.1892], ["O", "2i", 0.3643, 0.1011, 0.6645], ["O", "2i", 0.4723, 0.7642, 0.0061], ["O", "2i", 0.4698, 0.7598, 0.4911]], "relaxed_in": "r²SCAN+U (U = 1.7 eV on Mn and 1 eV on Cr)", "starting_structure": "a calculated one from the Materials Project"}, "ground_state": {"method": "r²SCAN+U", "program": "dft", "energy_above_hull_meV_per_atom": 13, "band_gap_eV": 0.91, "magnetic_order": "ferrimagnetic", "kind_of_order_is_decided_in_this_method": false}, "notes_on_the_results": {"notes": ["With 2% less and more volume (steps of 0.02 in ln V), and the shape and atoms relaxed, in the same magnetic order, the pressure changes by +3.70 and −3.40 GPa, which is a bulk modulus of 178 GPa. Each 1% of volume changes a by 0.33%, b by 0.31% and c by 0.36%, and the angles too.", "The r²SCAN+U gap changes by +8 meV when squeezed and by −6 meV when stretched, so dE/d ln V is −0.35 eV and dE/dP is 2.0 meV per GPa.", "The least direct gap is given no slope, since the cell folds the bands of a smaller one.", "The integral of the spin density's size, which is 1.64 μB per atom, changes by −0.44% when squeezed and by +0.44% when stretched, so d ln m/d ln V is 0.22. The net moment doesn't change.", "A slope of under 1 eV in the volume is within the method's error, so even its sign is unsure.", "The remaining notes are on the crystal's structure and ground state.", "The magnetic order is undecided, since the lowest states are too close to rank with confidence."]}, "run_times": {"this_property": ["r²SCAN+U relaxation in a fixed cell, 9 runs (42 atoms, 96 k-points, spin-polarised): from 1.7 min (2 steps) to 12 min (5 steps) on 16 vCPUs, summing to 77 min.", "r²SCAN+U single point with band energies, 3 runs (42 atoms, 96 k-points, spin-polarised): from 77 s to 4.4 min (both of those: bands at 53 k-points) on 16 vCPUs, summing to 7.3 min.", "Together these used 22 vCPU-hours."]}}